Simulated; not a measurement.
{"formula": "CoPd2", "space_group": "Immm", "property": "plasma frequency and Fermi velocity", "method": {"name": "r²SCAN", "program": "The DFT code and BoltzTraP2 26.3.1", "known_error": "In our tests on 28 metals, its plasma frequencies missed the measured ones by 13% in the median and were mostly too high, most of all in the magnets Fe and FeSn, at 1.7 and 2.6 times the measured."}, "notes": ["BoltzTraP2 interpolated the bands from 2002 irreducible k-points. The sums over the Fermi surface are at 300 K, without spin–orbit coupling. The plasma frequency is Drude's, unscreened. All electrons are taken to have one mean free path λ, which isn't calculated. Correlations that make electrons heavier are left out.", "These are the figures of the magnetic order that is given, and can change much with that order.", "The remaining notes are on the crystal's structure and ground state.", "r²SCAN puts the magnetic metals Cr, Fe and Co too low in energy beside many of their compounds, so one that has been made can seem unstable, most of all where that element is among its competing phases.", "r²SCAN can give a metal moments that are too large, or that the real one lacks, and can choose the wrong order."], "caution": "The crystal's structure or ground state is in some doubt; see the notes after the results.", "values": {"plasma_frequency_eV": 6.38, "rms_fermi_velocity_1e5_m_per_s": 5.99, "resistivity_times_mean_free_path_1e-16_ohm_m2": 8.43, "lowest_plasma_frequency_eV": 5.61, "highest_plasma_frequency_eV": 6.95, "resistivity_times_mean_free_path_along_best_axis_1e-16_ohm_m2": 6.94, "resistivity_times_mean_free_path_along_worst_axis_1e-16_ohm_m2": 11.6, "spin_polarisation_of_current_percent": 25}, "structure": {"cell": {"a": 2.7, "b": 3.754, "c": 8.209}, "sites": [["Co", "2a", 0, 0, 0], ["Pd", "4i", 0, 0, 0.3388]], "relaxed_in": "r²SCAN", "starting_structure": "a calculated one, made by putting other elements into a structure from the Materials Project or the Crystallography Open Database and relaxing it with the learned potential PET-OMat"}, "ground_state": {"method": "r²SCAN", "program": "dft", "energy_above_hull_meV_per_atom": 32, "magnetic_order": "ferromagnetic"}, "notes_on_the_results": {"notes": ["The plasma frequency is 6.95 eV along a, 6.50 along c and 5.61 along b, with a root mean square of 6.38.", "The resistivity times λ is 6.94 × 10⁻¹⁶ Ω m² along a, 7.96 along c and 11.6 along b, with a harmonic mean of 8.43.", "The mean plasma frequency is 5.04 eV for the majority spin and 3.91 eV for the minority spin, which add in squares. In these sums the two spins have 0.12 and 0.48 states per eV and atom, with root-mean-square velocities of 10.6 and 4.10 × 10⁵ m/s. With one relaxation time, the current's spin polarisation is 25%, in favour of the majority spin.", "The remaining notes are on the crystal's structure and ground state.", "The crystal lies 32 meV per atom above another structure of this formula, one from Alexandria in space group I4/mmm."]}, "run_times": {"this_property": ["r²SCAN single point with band energies, 6 runs (3 atoms, 5,184 k-points, spin-polarised): from 16 s (bands at 290 k-points) to 28 s (bands at 1,001 k-points) on 16 vCPUs (AMD EPYC), summing to 2.0 min.", "BoltzTraP2, band interpolation and Boltzmann transport, 3 runs (3 atoms, 9 bands): from 16 s (711 irreducible k-points) to 35 s (2,002 irreducible k-points) on 4 vCPUs (AMD EPYC), summing to 70 s.", "Together these used 37 vCPU-minutes."]}}